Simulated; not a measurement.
{"formula": "BaCa2Bi2", "space_group": "P-3m1", "property": "refractive index and optical absorption", "method": {"name": "r²SCAN+rVV10 by independent particles, moved to HSE06's gap, without excitons, local fields, phonons or spin–orbit coupling", "program": "dft", "known_error": "In our tests on 54 crystals with direct gaps over 1.2 eV, it missed the refractive index measured below the gap by 3% on average, while Abbe numbers were about a quarter too high, and absorption near the edge was often only half the measured."}, "notes": ["The onsets share the error of HSE06's gap. In our tests on 56 compounds of Tl, Pb or Bi, HSE06 without spin–orbit coupling missed the measured gap by 0.5 eV on average, and was usually too wide.", "The remaining notes are on the crystal's structure and ground state.", "Without spin–orbit coupling, the gap in r²SCAN+rVV10 of a compound of Pb, Bi or Po can be far wider than the real one, as it is in PbTe and Bi₂Te₃.", "With spin–orbit coupling a gap in r²SCAN+rVV10 is usually too narrow, so it needn't be nearer the real one than the gap without."], "caution": "Some of these results are doubtful; see the notes after them.", "values": {"refractive_index_at_long_wavelengths": 2.91, "electronic_permittivity": 8.48, "refractive_index_at_589_nm": 3.93, "refractive_index_at_589_nm_by_polarisation": {"across c": 3.8, "along c": 4.19}, "birefringence_at_long_wavelengths": 0.054, "birefringence_at_589_nm": 0.395, "abbe_number": null, "onset_of_direct_absorption_at_1_per_μm_eV": 1.74, "onset_above_band_gap_eV": 0.12, "onset_of_direct_absorption_at_10_per_μm_eV": 2.0, "direct_absorption_at_589_nm_per_μm": 17, "efficiency_of_an_ideal_solar_cell_0.5_μm_thick_by_direct_absorption_percent": 25.8}, "structure": {"cell": {"a": 5.243, "c": 8.428}, "sites": [["Ba", "1a", 0, 0, 0], ["Ca", "2d", "1/3", "2/3", 0.3631], ["Bi", "2d", "1/3", "2/3", 0.7525]], "relaxed_in": "r²SCAN+rVV10", "starting_structure": "a calculated one from the Open Quantum Materials Database"}, "ground_state": {"method": "r²SCAN+rVV10", "program": "dft", "energy_above_hull_meV_per_atom": 0, "magnetic_order": "none"}, "notes_on_the_results": {"notes": ["Every transition is moved down by 0.02 eV, which makes the least direct gap 1.73 eV, as in HSE06. The band gap in HSE06 is 1.61 eV, and without phonons nothing is absorbed between the two.", "The transition across r²SCAN+rVV10's least direct gap, at Γ, is allowed: its Kane energy 2|p|²/m is 3.95 eV, as a mean over polarisations (0.00 across c and 12 along c).", "The polarisations' onsets lie close together: their spread, from where one reaches 1 per μm to where all do, is 0.03 eV.", "Up to 9 eV, the mean ε₂, smoothed, has peaks of 12 at 2.9 eV and 11 at 3.9 eV.", "Light of 589 nm lies above the direct gap, so the index there is the real part of a complex one, which we haven't tested and which can change fast with the wavelength. The mean index doesn't rise from 656 nm to 486, where it is 3.77 and 3.60, so it has no Abbe number.", "Sunlight (AM1.5G) offers 25.0 mA/cm² above the band gap of 1.61 eV, of which a film 500 nm thick on a mirror, with no reflection at its front, absorbs 21.4 by direct transitions. With only the radiative loss of a perfect absorber with that gap, a film's efficiency would be 25.8%.", "Spin–orbit coupling, which is left out, narrows the least direct gap by 0.41 eV, and may move the onsets by as much. A solar cell's efficiency could be far from this one."]}, "run_times": {"this_property": ["HSE06 single point with band energies (5 atoms, 100 k-points, bands at 4 k-points): 17 s on 16 vCPUs (AMD EPYC).", "r²SCAN+rVV10 single point with independent-particle optics, 2 runs (5 atoms, 108 k-points): 13 s (1 k-point for the optics, 27 empty bands) and 2.5 min (50 empty bands) on 4 vCPUs (AMD EPYC).", "Together these used 15 vCPU-minutes."]}}